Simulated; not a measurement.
{"formula": "RhGeF6", "space_group": "P-1", "property": "band gap", "method": {"name": "HSE06, without phonons or spin–orbit coupling", "program": "dft", "known_error": "In our one test on a magnet of a 4d or 5d metal HSE06's gap was about 2 eV wider than the measured one, and in 44 magnetic insulators of 3d metals it missed by 0.7 eV on average."}, "notes": ["The least direct gap is taken within one spin.", "HSE06's band edges were sought on its k-mesh, at points where the ground state's bands lie at or near their edges, and where its own levels pointed to a narrower gap. So a place that symmetry doesn't fix is usually taken from those bands, and is only rough.", "Excitations within a partly filled d shell can absorb light far below this gap.", "An atomic sphere holds only a third to three quarters of a 4d or 5d ion's spin.", "Coordinates of k are in the reciprocal axes of the conventional cell.", "The remaining notes are on the crystal's structure and ground state.", "r²SCAN can choose the wrong magnetic order, or give one to a crystal that really has none."], "caution": "The crystal's structure or ground state is in some doubt; see the notes after the results.", "values": {"band_gap_eV": 3.26, "gap_type": "indirect", "valence_top_at": "Γ", "conduction_bottom_at": "near k = (0.46, 0.26, 0.5)", "least_direct_gap_eV": 3.38, "least_direct_gap_at": "zone-boundary point k = (0.5, 0.5, 0.5)", "sizes_of_the_largest_moments_within_atomic_spheres_μB": {"Rh": 0.72}}, "structure": {"cell": {"a": 4.865, "b": 5.064, "c": 5.261, "alpha": 63.94, "beta": 89.71, "gamma": 61.03}, "sites": [["Rh", "1a", 0, 0, 0], ["Ge", "1f", 0.5, 0, 0.5], ["F", "2i", 0.123, 0.1513, 0.2606], ["F", "2i", 0.2643, 0.1514, 0.7321], ["F", "2i", 0.4446, 0.4132, 0.2878]], "relaxed_in": "r²SCAN", "starting_structure": "a calculated one from the Alexandria database"}, "ground_state": {"method": "r²SCAN", "program": "dft", "energy_above_hull_meV_per_atom": 26, "band_gap_eV": 1.34, "magnetic_order": "ferromagnetic", "kind_of_order_is_decided_in_this_method": false}, "notes_on_the_results": {"notes": ["Both edges belong to the majority spin.", "The remaining notes are on the crystal's structure and ground state.", "The magnetic order is undecided, since the lowest states are too close to rank with confidence.", "The gap depends on the order: in r²SCAN and on the same k-points, another state, with opposed spins and no net moment, has a gap that is 0.18 eV wider.", "The ground state leaves out spin–orbit coupling, which is strong on Rh, and can change or remove the moments, and with them the order and any gap."]}, "run_times": {"this_property": ["HSE06 single point with band energies (8 atoms, 80 k-points, bands at 6 k-points, spin-polarised): 24 s on 16 vCPUs (AMD EPYC)."]}}